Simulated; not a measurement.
{"material": "amorphous Si₃₅Ge₂₉Se₃₆", "nominal_atomic_percent": {"Ge": 29.0, "Se": 36.0, "Si": 35.0}, "how_its_cells_were_made": "A learned potential (a NEP) cooled 6 melts of about 100 atoms (starting temperature 1200 K) at 0.7 K/ps, under 0.3 GPa, and another, PET-MAD, annealed them. VASP, in r²SCAN+rVV10 without spin, then relaxed each glass's atoms and volume at 0 K. The melts were cooled under a load, which was chosen to bring six trial glasses near their measured densities. So fast a quench leaves more disorder than a real glass has, and the composition may really crystallise or unmix.", "cell": "Number 4 of 6. One cell's values scatter about the glass's.", "atoms_in_the_cell": {"Ge": 29, "Se": 36, "Si": 35}, "structure": {"method": "A learned potential's quench, last relaxed in r²SCAN+rVV10 by our DFT code.", "cubic_cell_side_angstrom": 13.566, "positions_angstrom": {"Ge": [[13.29, 4.66, 5.23], [4.05, 4.43, 1.6], [7.01, 5.85, 10.06], [6.11, 7.84, 8.8], [6.88, 0.19, 9.94], [0.01, 3.92, 8.76], [2.77, 3.59, 3.47], [5.85, 4.41, 6.72], [12.42, 5.54, 7.32], [0.85, 1.06, 6.04], [12.91, 2.22, 4.45], [11.82, 13.44, 3.61], [12.7, 3.8, 11.04], [3.08, 4.04, 11.16], [8.69, 6.7, 6.26], [0.61, 8.94, 4.93], [8.9, 9.13, 6.06], [0.98, 11.75, 10.51], [2.45, 7.34, 5.05], [3.43, 11.73, 9.59], [3.44, 3.94, 7.09], [13.09, 1.6, 8.09], [12.45, 10.32, 10.81], [10.25, 3.67, 10.89], [4.25, 1.86, 4.37], [9.04, 5.74, 11.38], [13.33, 7.65, 8.17], [5.43, 10.06, 10.33], [12.57, 7.87, 10.5]], "Se": [[9.72, 4.17, 1.08], [9.21, 5.82, 4.11], [7.01, 9.9, 4.72], [6.68, 2.49, 13.02], [1.61, 11.21, 12.79], [5.33, 5.73, 11.89], [5.67, 2.33, 9.68], [6.52, 13.15, 2.2], [8.3, 9.42, 11.6], [2.23, 1.65, 10.38], [2.65, 8.22, 10.43], [10.5, 12.5, 5.56], [3.51, 8.12, 7.05], [4.05, 8.14, 3.28], [13.26, 0.67, 0.29], [10.21, 1.45, 11.85], [0.33, 8.91, 1.46], [11.06, 7.47, 0.14], [12.46, 5.8, 3.25], [8.15, 1.92, 4.88], [4.83, 9.63, 12.72], [11.48, 11.04, 12.97], [10.8, 10.97, 9.18], [0.87, 2.48, 2.6], [10.64, 1.71, 7.55], [4.8, 12.89, 11.43], [0.19, 11.45, 7.62], [10.05, 0.29, 1.96], [6.29, 12.9, 7.67], [0.62, 11.13, 3.92], [0.63, 5.1, 0.68], [7.81, 9.69, 8.2], [8.33, 9.73, 1.32], [2.9, 12.81, 1.98], [10.91, 9.36, 3.37], [3.52, 11.77, 5.82]], "Si": [[10.95, 10.28, 5.5], [6.29, 6.74, 6.62], [3.16, 1.58, 6.52], [10.38, 7.02, 9.88], [5.5, 7.57, 13.31], [1.47, 7.22, 0.44], [4.56, 2.36, 0.33], [6.2, 4.44, 2.69], [1.82, 13.3, 0.02], [2.06, 7.1, 8.52], [10.15, 5.68, 7.91], [12.5, 1.51, 11.83], [6.21, 3.18, 4.69], [9.91, 9.43, 13.24], [9.54, 3.49, 8.6], [7.68, 3.14, 1.42], [3.75, 6.8, 1.15], [2.26, 4.78, 8.96], [0.98, 4.94, 11.98], [2.15, 4.97, 5.28], [4.58, 0.81, 2.22], [3.36, 0.96, 12.3], [7.51, 7.6, 1.03], [9.16, 6.2, 0.1], [1.29, 12.27, 5.76], [12.78, 8.03, 3.3], [12.87, 9.52, 6.78], [7.26, 6.46, 3.07], [0.14, 0.45, 10.19], [4.04, 13.16, 7.61], [7.11, 3.78, 8.69], [9.49, 9.19, 9.68], [8.11, 1.2, 2.7], [6.09, 7.8, 4.53], [1.01, 7.22, 11.68]]}}, "density": {"method": "The volume that VASP's r²SCAN+rVV10 gave after the learned potential's quench.", "known_error": "It was about 4% under the measured density in 32 chalcogenide glasses and films.", "g_per_cm3": 3.95}, "thermal_conductivity": {"method": "Calculated by the harmonic theory of Allen and Feldman, in r²SCAN+rVV10 without spin, by our plane-wave PAW DFT code. That relaxed the cell's atoms again at its volume, to 0.003 eV/Å, and found its force constants by perturbation theory, at 300 eV and Γ. They were interpolated to 4×4×4 wavevectors, with the long-ranged forces of the Born charges. A mode's diffusivity sums its couplings to the others by the heat flux, and we gave that sum's delta function a Gaussian's standard deviation of 0.59 meV, which is four spacings of the lower half of the modes. The modes have Bose–Einstein statistics, and the structure is frozen at every temperature. Anharmonicity, the long free paths of sound waves, any electrons' heat and a film's interfaces are left out.", "known_error": "It usually reads low, and it failed its check on changes. For about 35 chalcogenide glasses and films at room temperature, it gave a median of about 0.75 of the measured value, and 0.6 to 1.15 for eight in ten. Most bulk selenides read about 0.7, as did Ge₂Sb₂Te₅, the best-measured film, while one laboratory's films and two Te-rich glasses mostly read high. It followed the changes among bulk Ge–Ga–Se glasses, but among like tellurides it did worse than assuming none. Other temperatures are unchecked, and many such glasses soften or crystallise below 600 K.", "at_300_k_w_per_m_k": 0.24, "along_x_y_and_z_at_300_k_w_per_m_k": [0.257, 0.198, 0.266], "by_temperature_w_per_m_k": {"100 K": 0.197, "150 K": 0.22, "200 K": 0.231, "250 K": 0.237, "300 K": 0.24, "400 K": 0.244, "500 K": 0.246, "600 K": 0.247}}, "dielectric_response": {"method": "Perturbation theory in r²SCAN+rVV10 by our DFT code, on one shifted k-point, with the ions' part from the harmonic modes at Γ. One soft mode can dominate that part in a cell.", "known_error": "These weren't checked against measurements, and defect levels in a quenched cell's gap can inflate them. In 99 chalcogenide cells the electronic constant was a median 6% above that of a method in VASP, and the static one 9%. In this cell, the program warned that the k-points may be too few for this response.", "electronic_dielectric_constant": 10.7, "static_dielectric_constant": 13.2, "mean_born_charges_e": {"Ge": 0.66, "Se": -1.59, "Si": 1.09}}, "run_times": ["r²SCAN+rVV10 relaxation, perturbation theory with a field and Allen–Feldman sums in our DFT code (100 atoms): 715 s on 16 vCPUs (AMD EPYC)."]}